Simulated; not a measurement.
{"material": "amorphous La₁O₁.₀₉N₀.₂₇ on monolayer WS₂", "family": "amorphous insulators on monolayer channels", "design": {"channel": "WS2", "host": "La", "guest": null, "share": 0.1, "nitrogen": 0.2}, "what": "one periodic stack of amorphous La₁O₁.₀₉N₀.₂₇ and monolayer WS₂, with two interfaces", "formula": "La42W12H8N12O49S24", "method": "A stack is periodic, with one perfect trigonal prismatic sheet of 12 formula units between the two faces of a film of the insulator. The film was melted and quenched alone by the learned potential PET-MAD, with every mass set to 25 u, and four hydrogens on each face, which extra anions balance (two H₂O in an oxide). Restraints kept it within 21 Å, the anions apart, and each hydrogen on an anion near its face. That potential, with D3's dispersion, laid the sheet on the film and set the stack's height. Then r²SCAN+rVV10 relaxed its atoms for up to about eight steps at Γ, and r²SCAN at one other k-point lined up the sheet and the film's middle by the potentials at their atoms. The insulator's edges are medians over 6 cells of the glass alone, which PET-MAD quenched and r²SCAN relaxed. They are from PBE0 with 1/ε∞ of exact exchange, in one snapshot of PET-MAD's zero-point and 300 K vibrations. The sheet is cut from the 2H crystal, as r²SCAN+rVV10 relaxes that. Its edges are the free sheet's in HSE06, each moved as spin–orbit coupling moves r²SCAN's. The code is our DFT code, but for the crystal, the spin–orbit shifts and the glass's ε∞, which are VASP's.", "check_against_measurements": {"summary": "This method failed its check, against 20 barriers for holes by photoemission on MoS₂ and WS₂ of one or more layers. A change of insulator was 1.31 eV off (root mean square), where 0.5 was allowed and predicting no change gives 1.28. The values were 1.0 eV off, and the worst, one each of TiO₂ and ZnO, 2.5 eV. Three changes of channel on silica were 0.95 eV off, against 0.57. Six conduction edges by internal photoemission were from 0.4 eV too low to 1.4 eV too high. These figures are from before hydrogen was tethered to the anions in the melt. The channel's gap, which the barrier for electrons subtracts, is unchecked, as are the density, the permittivity and the bonds.", "properties": {}}, "caveats": ["The barriers rest on the dipoles of the film's faces, which the potential and the assumed amount of hydrogen set, and the standard errors leave that out. The potential feels no long-range field, and nothing keeps a film unpolarised. So a stack's barriers are for the film's middle, between faces whose own can differ by 2 eV. An insulator that is grown on a sheet may meet it quite differently, and its screening of the sheet's gap isn't included.", "A stack has a gap if r²SCAN gives it over 0.3 eV at its one k-point. The others are averaged in, and the mean is unsound if they are the majority.", "By our own rule, a cell is partly crystallised if its cations' strongest Bragg peak is over half a perfect crystal's. Glassy ones have 0.15 to 0.4 of it, and some lie between.", "The hybrid's gaps of these glasses can miss those of real films by about 2 eV either way. Silica's is 9.9 eV against a measured 8.9 (Afanas'ev and Stesmans, 2000).", "The quick quench leaves defects in some films, such as molecules of water, or silicon with under four anions."], "this_stack": {"electron_barrier_ev": null, "hole_barrier_ev": null, "r2scan_gap_at_one_k_point_ev": 0.045}, "mean_of_all_stacks": {"electron_barrier_ev": null, "hole_barrier_ev": null, "percent_with_a_gap": 0.0}, "partly_crystallised": false, "strongest_bragg_peak_of_the_cations": 0.308, "closest_pair_across_without_hydrogen": {"atoms": "S–O", "angstrom": 2.92}, "hydrogens_on_no_anion": 0, "quench_ps": 14.7, "structure_from_learned_potential": {"lattice_angstrom": [[10.97, 0.0, 0.0], [-5.485, 9.5, 0.0], [0.0, 0.0, 25.464]], "sites_fractional": [["W", 0.1513, 0.6713, 0.0538], ["S", 0.8166, 0.3377, 0.9945], ["S", 0.8187, 0.3406, 0.1177], ["W", 0.3177, 0.0054, 0.0562], ["S", 0.9836, 0.6712, 0.993], ["S", 0.987, 0.6734, 0.1159], ["W", 0.1512, 0.172, 0.057], ["S", 0.818, 0.8388, 0.9935], ["S", 0.8184, 0.8386, 0.1162], ["W", 0.3164, 0.5055, 0.055], ["S", 0.9852, 0.1725, 0.9949], ["S", 0.9832, 0.172, 0.1175], ["W", 0.484, 0.8389, 0.0537], ["S", 0.1499, 0.5028, 0.9931], ["S", 0.152, 0.5077, 0.1168], ["W", 0.4861, 0.3405, 0.058], ["S", 0.1527, 0.0077, 0.9944], ["S", 0.1506, 0.0043, 0.1174], ["W", 0.6516, 0.6726, 0.0546], ["S", 0.3204, 0.3385, 0.9971], ["S", 0.3175, 0.3409, 0.1182], ["W", 0.8177, 0.0049, 0.0557], ["S", 0.4845, 0.6715, 0.9924], ["S", 0.4821, 0.6725, 0.1141], ["W", 0.6519, 0.1733, 0.0571], ["S", 0.3183, 0.841, 0.9925], ["S", 0.3173, 0.8366, 0.1146], ["W", 0.8182, 0.5057, 0.0555], ["S", 0.4848, 0.1749, 0.9971], ["S", 0.484, 0.171, 0.1189], ["W", 0.9848, 0.8388, 0.0548], ["S", 0.6505, 0.504, 0.9947], ["S", 0.6534, 0.509, 0.1174], ["W", 0.9843, 0.3396, 0.0559], ["S", 0.6518, 0.0085, 0.9948], ["S", 0.6496, 0.0033, 0.1171], ["O", 0.5026, 0.3551, 0.6067], ["O", 0.7796, 0.6218, 0.3391], ["N", 0.1173, 0.0828, 0.5525], ["O", 0.8392, 0.4694, 0.5152], ["N", 0.1358, 0.3365, 0.7847], ["O", 0.9248, 0.0951, 0.6743], ["O", 0.5706, 0.9444, 0.6895], ["La", 0.4069, 0.7665, 0.2267], ["La", 0.9688, 0.2071, 0.8564], ["O", 0.5796, 0.9666, 0.2602], ["O", 0.6064, 0.7157, 0.2176], ["La", 0.352, 0.9202, 0.7401], ["O", 0.3222, 0.0604, 0.6723], ["La", 0.3858, 0.5026, 0.5969], ["O", 0.0666, 0.3339, 0.2806], ["La", 0.3672, 0.4786, 0.8326], ["La", 0.4043, 0.8939, 0.4859], ["La", 0.7445, 0.2204, 0.5395], ["La", 0.851, 0.5925, 0.7264], ["N", 0.6472, 0.1053, 0.4571], ["O", 0.8281, 0.7733, 0.5326], ["O", 0.7712, 0.0281, 0.5754], ["O", 0.319, 0.6529, 0.6385], ["La", 0.0963, 0.647, 0.622], ["La", 0.2017, 0.5487, 0.3515], ["La", 0.5533, 0.8906, 0.3549], ["O", 0.442, 0.4959, 0.7387], ["La", 0.7098, 0.5447, 0.5635], ["O", 0.824, 0.7971, 0.7304], ["O", 0.2692, 0.3713, 0.3893], ["O", 0.4392, 0.3269, 0.2844], ["O", 0.2588, 0.8675, 0.8272], ["La", 0.0859, 0.1257, 0.7434], ["N", 0.1283, 0.9917, 0.3141], ["La", 0.0893, 0.5117, 0.4989], ["La", 0.4812, 0.8496, 0.8536], ["O", 0.5682, 0.0549, 0.787], ["O", 0.8086, 0.0657, 0.3339], ["La", 0.0308, 0.2205, 0.597], ["La", 0.465, 0.5849, 0.449], ["N", 0.4222, 0.6666, 0.3039], ["N", 0.268, 0.4439, 0.515], ["O", 0.8854, 0.6569, 0.6311], ["O", 0.2299, 0.3262, 0.6577], ["La", 0.067, 0.8729, 0.5041], ["La", 0.3391, 0.1162, 0.5875], ["La", 0.2194, 0.2323, 0.3143], ["O", 0.3707, 0.7216, 0.7631], ["N", 0.0079, 0.4811, 0.4091], ["O", 0.9552, 0.2533, 0.4967], ["La", 0.212, 0.5037, 0.7164], ["N", 0.1941, 0.7707, 0.5401], ["O", 0.9614, 0.0589, 0.4269], ["La", 0.8171, 0.5543, 0.4263], ["O", 0.9936, 0.7932, 0.4184], ["La", 0.2054, 0.8716, 0.37], ["La", 0.6571, 0.2832, 0.8286], ["O", 0.759, 0.9715, 0.8837], ["La", 0.7555, 0.1369, 0.7245], ["O", 0.8142, 0.6036, 0.2343], ["O", 0.8769, 0.9081, 0.255], ["N", 0.078, 0.6279, 0.7253], ["O", 0.3377, 0.1678, 0.7779], ["La", 0.8832, 0.8886, 0.3582], ["O", 0.1009, 0.6776, 0.301], ["O", 0.3351, 0.7363, 0.412], ["La", 0.4852, 0.1268, 0.2659], ["O", 0.5191, 0.7681, 0.5153], ["La", 0.4564, 0.3079, 0.7058], ["N", 0.4424, 0.0413, 0.3517], ["La", 0.8331, 0.8234, 0.8275], ["La", 0.8625, 0.2273, 0.4057], ["La", 0.5814, 0.5729, 0.2903], ["O", 0.8892, 0.6429, 0.8164], ["La", 0.8616, 0.4741, 0.3007], ["La", 0.0915, 0.6177, 0.8262], ["La", 0.5258, 0.8632, 0.6042], ["O", 0.7251, 0.3444, 0.3738], ["O", 0.2899, 0.0348, 0.4571], ["La", 0.5177, 0.2096, 0.4179], ["O", 0.8554, 0.0643, 0.7825], ["O", 0.0564, 0.0172, 0.8286], ["O", 0.0019, 0.418, 0.5962], ["O", 0.2048, 0.2693, 0.8874], ["O", 0.5857, 0.4611, 0.4671], ["O", 0.5071, 0.0804, 0.887], ["O", 0.5078, 0.0562, 0.5624], ["O", 0.7404, 0.2662, 0.2552], ["O", 0.8854, 0.3597, 0.8421], ["O", 0.5872, 0.7153, 0.8213], ["O", 0.295, 0.6248, 0.8686], ["O", 0.6763, 0.3421, 0.737], ["La", 0.0699, 0.8384, 0.2417], ["La", 0.8152, 0.1083, 0.2478], ["La", 0.765, 0.9233, 0.4878], ["O", 0.3039, 0.9158, 0.2299], ["N", 0.6204, 0.7069, 0.6281], ["La", 0.1666, 0.2223, 0.471], ["La", 0.8541, 0.863, 0.6303], ["N", 0.6633, 0.7868, 0.4089], ["O", 0.5, 0.3568, 0.869], ["La", 0.5776, 0.7363, 0.7264], ["La", 0.2742, 0.0807, 0.8601], ["H", 0.6451, 0.7025, 0.1856], ["H", 0.7935, 0.5658, 0.1992], ["H", 0.7912, 0.8386, 0.2371], ["H", 0.1002, 0.3872, 0.2485], ["H", 0.2302, 0.2937, 0.9238], ["H", 0.756, 0.9569, 0.9211], ["H", 0.5257, 0.1031, 0.9237], ["H", 0.5291, 0.3895, 0.9045]]}, "structure_after_r2scan": {"lattice_angstrom": [[10.97, 0.0, 0.0], [-5.485, 9.5, 0.0], [0.0, 0.0, 25.464]], "sites_fractional": [["W", 0.1807, 0.7353, 0.0562], ["S", 0.8456, 0.4021, 0.9953], ["S", 0.846, 0.403, 0.1187], ["W", 0.3458, 0.0685, 0.0573], ["S", 0.0124, 0.7364, 0.9953], ["S", 0.0133, 0.7354, 0.1173], ["W", 0.177, 0.2343, 0.0577], ["S", 0.8474, 0.9027, 0.9959], ["S", 0.8446, 0.9019, 0.1184], ["W", 0.3439, 0.5718, 0.0565], ["S", 0.012, 0.2359, 0.9957], ["S", 0.0111, 0.2354, 0.1193], ["W", 0.5112, 0.9026, 0.0551], ["S", 0.177, 0.5678, 0.9947], ["S", 0.1786, 0.5699, 0.119], ["W", 0.5128, 0.4029, 0.0578], ["S", 0.1798, 0.0696, 0.9958], ["S", 0.1797, 0.0689, 0.1194], ["W", 0.6788, 0.7365, 0.0562], ["S", 0.3461, 0.4038, 0.9971], ["S", 0.3448, 0.4043, 0.1187], ["W", 0.8469, 0.0692, 0.0571], ["S", 0.5117, 0.7356, 0.994], ["S", 0.512, 0.7391, 0.1166], ["W", 0.6787, 0.2385, 0.0575], ["S", 0.3438, 0.9022, 0.9942], ["S", 0.3474, 0.9017, 0.1172], ["W", 0.8446, 0.5675, 0.0565], ["S", 0.5115, 0.2378, 0.9965], ["S", 0.5114, 0.2355, 0.1195], ["W", 0.0132, 0.9049, 0.0572], ["S", 0.678, 0.5683, 0.9952], ["S", 0.6795, 0.5704, 0.1174], ["W", 0.0122, 0.4025, 0.0573], ["S", 0.6812, 0.0729, 0.9957], ["S", 0.6779, 0.0688, 0.118], ["O", 0.492, 0.3319, 0.6071], ["O", 0.8238, 0.6234, 0.3328], ["N", 0.065, 0.039, 0.5543], ["O", 0.8505, 0.4681, 0.5176], ["N", 0.1308, 0.3235, 0.7833], ["O", 0.9088, 0.0915, 0.6747], ["O", 0.5648, 0.9306, 0.6893], ["La", 0.367, 0.721, 0.2332], ["La", 0.9719, 0.1936, 0.8556], ["O", 0.5538, 0.9244, 0.2621], ["O", 0.5619, 0.6479, 0.2207], ["La", 0.3361, 0.8895, 0.7344], ["O", 0.2782, 0.9343, 0.6481], ["La", 0.3634, 0.4833, 0.6019], ["O", 0.0416, 0.2928, 0.2835], ["La", 0.3599, 0.481, 0.8288], ["La", 0.4007, 0.8905, 0.4791], ["La", 0.7263, 0.2129, 0.5345], ["La", 0.8444, 0.5824, 0.7235], ["N", 0.6439, 0.0999, 0.4555], ["O", 0.7963, 0.7259, 0.5125], ["O", 0.7584, 0.0229, 0.576], ["O", 0.3429, 0.6617, 0.6512], ["La", 0.1255, 0.6817, 0.6245], ["La", 0.1985, 0.5057, 0.3579], ["La", 0.5408, 0.8561, 0.3566], ["O", 0.4379, 0.4763, 0.7356], ["La", 0.702, 0.5309, 0.5663], ["O", 0.8171, 0.7902, 0.7271], ["O", 0.2577, 0.3295, 0.3908], ["O", 0.443, 0.2996, 0.3001], ["O", 0.2519, 0.855, 0.8272], ["La", 0.071, 0.109, 0.7391], ["N", 0.1177, 0.9589, 0.3138], ["La", 0.0951, 0.5035, 0.5009], ["La", 0.4783, 0.8498, 0.8521], ["O", 0.5538, 0.0442, 0.7877], ["O", 0.789, 0.0347, 0.3365], ["La", 0.0152, 0.2063, 0.5969], ["La", 0.4752, 0.5751, 0.4563], ["N", 0.4048, 0.6333, 0.3076], ["N", 0.2806, 0.4288, 0.5146], ["O", 0.8957, 0.6648, 0.6257], ["O", 0.2222, 0.2773, 0.6594], ["La", 0.0492, 0.8398, 0.5084], ["La", 0.3209, 0.0928, 0.5815], ["La", 0.2104, 0.2019, 0.3141], ["O", 0.3462, 0.6854, 0.7664], ["N", 0.0041, 0.4733, 0.406], ["O", 0.947, 0.2433, 0.501], ["La", 0.1811, 0.4798, 0.7124], ["N", 0.1962, 0.7496, 0.5349], ["O", 0.9504, 0.0461, 0.4284], ["La", 0.8085, 0.5448, 0.4274], ["O", 0.0056, 0.7888, 0.4206], ["La", 0.1794, 0.808, 0.3649], ["La", 0.668, 0.2874, 0.828], ["O", 0.7474, 0.9588, 0.8851], ["La", 0.7416, 0.1239, 0.7265], ["O", 0.8093, 0.5639, 0.2302], ["O", 0.851, 0.8696, 0.2546], ["N", 0.07, 0.6192, 0.7265], ["O", 0.3007, 0.1075, 0.7569], ["La", 0.8852, 0.8725, 0.36], ["O", 0.1092, 0.6367, 0.2902], ["O", 0.3341, 0.6937, 0.4172], ["La", 0.4667, 0.0895, 0.2723], ["O", 0.5312, 0.7844, 0.5085], ["La", 0.4462, 0.2941, 0.7017], ["N", 0.4157, 0.9926, 0.359], ["La", 0.8216, 0.8123, 0.8235], ["La", 0.8521, 0.2117, 0.4061], ["La", 0.5838, 0.555, 0.3027], ["O", 0.8695, 0.6191, 0.8136], ["La", 0.86, 0.4426, 0.3006], ["La", 0.0875, 0.6085, 0.8253], ["La", 0.5138, 0.86, 0.6017], ["O", 0.7116, 0.3317, 0.374], ["O", 0.2923, 0.0554, 0.4784], ["La", 0.4976, 0.2001, 0.4136], ["O", 0.8464, 0.0512, 0.7841], ["O", 0.0487, 0.0083, 0.8294], ["O", 0.089, 0.4482, 0.6047], ["O", 0.2118, 0.2623, 0.8885], ["O", 0.5768, 0.4239, 0.4644], ["O", 0.5038, 0.0871, 0.8888], ["O", 0.4976, 0.0455, 0.5589], ["O", 0.7178, 0.2279, 0.2559], ["O", 0.8889, 0.3518, 0.8471], ["O", 0.5805, 0.7122, 0.8174], ["O", 0.2952, 0.6239, 0.8735], ["O", 0.6735, 0.3304, 0.7349], ["La", 0.0432, 0.7983, 0.2433], ["La", 0.7927, 0.0707, 0.2503], ["La", 0.7765, 0.9251, 0.4957], ["O", 0.2827, 0.8884, 0.2291], ["N", 0.6154, 0.683, 0.6197], ["La", 0.1636, 0.1964, 0.4728], ["La", 0.844, 0.8535, 0.6336], ["N", 0.6522, 0.7174, 0.3928], ["O", 0.491, 0.3464, 0.8551], ["La", 0.5548, 0.7156, 0.7214], ["La", 0.2741, 0.0722, 0.8473], ["H", 0.6016, 0.6219, 0.1919], ["H", 0.7811, 0.5076, 0.1987], ["H", 0.7682, 0.798, 0.2362], ["H", 0.078, 0.3573, 0.2541], ["H", 0.2369, 0.2937, 0.9243], ["H", 0.748, 0.9434, 0.9223], ["H", 0.5216, 0.112, 0.9254], ["H", 0.4853, 0.3508, 0.893]]}, "definitions": "The barrier for holes is the channel's valence edge less the insulator's, and that for electrons is the insulator's conduction edge less the channel's. By our own rule, the glass's valence edge passes over one filled level for every 20 anions, which in oxides usually puts it 0.2 to 0.7 eV under the highest, and with nitrogen can put it further. Its conduction edge passes over up to as many empty levels that are spread over fewer than ten atoms.", "notes_on_the_results": {"why_null": "Most of this design's stacks have no gap, so charge can cross their interfaces and pin the line-up. The mean barriers are left null, as are those of each stack with no gap."}, "run_times": ["r²SCAN and HSE06 on the channel in our DFT code, 2 runs (3 to 12 atoms): 22 to 28 s each on 16 vCPUs (AMD EPYC, Intel Xeon).", "melt, quench and vibrations of the glass with PET-MAD, 6 runs (92 atoms): 1,346 to 2,414 s each on 4 vCPUs (AMD EPYC).", "r²SCAN relaxation of the glass in our DFT code, 6 runs (92 atoms): 142 to 926 s each on 16 vCPUs (AMD EPYC, Intel Xeon).", "levels of the glass in our DFT code, once with HSE06 and twice with dielectric-dependent PBE0, 6 runs (92 atoms): 283 to 610 s each on 16 vCPUs (AMD EPYC, Intel Xeon).", "melt and quench of the film with PET-MAD, 16 runs (111 atoms): 1,214 to 1,826 s each on 4 vCPUs (AMD EPYC).", "relaxation of the sheet on the film with PET-MAD and D3, 16 runs (147 atoms): 269 to 504 s each on 4 vCPUs (AMD EPYC).", "r²SCAN+rVV10 relaxation of the stack in our DFT code, 16 runs (147 atoms): 82 to 388 s each on 16 vCPUs (AMD EPYC, Intel Xeon)."]}